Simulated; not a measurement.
{"formula": "Sc3PtAl3Ge2", "space_group": "P-62m", "property": "relaxed structure and formation energy", "method": {"name": "r²SCAN", "program": "dft", "known_error": "On alloys and other crystals with few anions or none in our tests, it missed measured formation enthalpies by 0.05 eV per atom and volumes by 1.5% on average. Its competing phases and elements may have used one too. Put on one zero, their energies agreed within 0.13 meV per atom in nine of ten, but about one magnetic run in fifty ended in another state."}, "notes": ["A learned potential took the relaxation's first steps, and DFT finished it. No distortion of lower symmetry was looked for, except any that an order of spins or orbitals brings, so the crystal may be unstable against one.", "The values with spin–orbit coupling rest on a further run, with no atom moved. All the others leave it out.", "The hull is built from a list of measured and predicted phases of these elements, in the same method. Most of those were relaxed by a learned potential and then loosely by DFT, which in a few left the potential's cell as it was.", "In our tests the cohesive energies of 22 transition metals missed by 0.4 eV per atom on average, and a compound carries its elements' errors in proportion.", "The states at the Fermi level are averaged over about 0.1 eV.", "Our list of phases has no other structure of this formula, so none was compared."], "values": {"formation_energy_eV_per_atom": -0.948, "energy_above_hull_meV_per_atom": 0, "cohesive_energy_eV_per_atom": 4.98, "band_gap_eV": 0.0, "states_at_fermi_level_per_eV_per_atom": 0.44, "unenhanced_sommerfeld_coefficient_mJ_per_K2_per_mol_of_atoms": 1.05, "density_g_per_cm3": 5.87, "volume_Å3_per_atom": 17.49, "magnetic_order": "none", "formation_energy_with_spin_orbit_eV_per_atom": -0.947, "band_gap_with_spin_orbit_eV": 0.0, "states_at_fermi_level_with_spin_orbit_per_eV_per_atom": 0.44, "dimensions_of_bonding": 3, "is_polar": false, "nearest_neighbours_Å": {"Pt–Al": 2.58, "Al–Ge": 2.6, "Sc–Pt": 2.78}, "neighbours": {"Sc": "1 Pt at 2.78 Å, 4 Ge at 2.86 Å, 6 Al (2 at 3.07 and 4 at 3.16 Å) and 4 Sc at 3.48 Å", "Pt": "6 Al at 2.58 Å and 3 Sc at 2.78 Å", "Al": "2 Pt at 2.58 Å, 2 Ge at 2.60 Å, 2 Al at 2.77 Å and 6 Sc (2 at 3.07 and 4 at 3.16 Å)", "Ge": "3 Al at 2.60 Å and 6 Sc at 2.86 Å"}, "shortest_distances_of_other_pairs_Å": {"Ge–Ge": 3.86}, "lowest_mixture_of_other_formulas": [{"formula": "Sc4Pt9Al24", "space_group": "P-1", "share_of_atoms": 0.457, "formation_energy_eV_per_atom": -0.949, "structure_is_by_analogy": true}, {"formula": "Sc11Al2Ge8", "space_group": "I4/mmm", "share_of_atoms": 0.389, "formation_energy_eV_per_atom": -0.882, "structure_is_from": "the Materials Project"}, {"formula": "ScGe", "space_group": "Cmcm", "share_of_atoms": 0.099, "formation_energy_eV_per_atom": -0.895, "structure_is_from": "the Materials Project"}, {"formula": "Sc5Ge4", "space_group": "Pnma", "share_of_atoms": 0.056, "formation_energy_eV_per_atom": -0.927, "structure_is_from": "the Materials Project"}], "energy_above_that_mixture_meV_per_atom": -31}, "structure": {"cell": {"a": 6.688, "c": 4.063}, "sites": [["Sc", "3f", 0.4163, 0, 0], ["Pt", "1a", 0, 0, 0], ["Al", "3g", 0.7612, 0, 0.5], ["Ge", "2d", "1/3", "2/3", 0.5]], "relaxed_in": "r²SCAN", "before_relaxation": {"source": "a calculated one from the Open Quantum Materials Database", "space_group": "P-62m", "cell": {"a": 6.724, "c": 4.073}, "sites": [["Sc", "3f", 0.4164, 0, 0], ["Pt", "1a", 0, 0, 0], ["Al", "3g", 0.7603, 0, 0.5], ["Ge", "2d", "1/3", "2/3", 0.5]]}}, "notes_on_the_results": {"notes": ["The formation energy is relative to hcp Sc (ferromagnetic in r²SCAN, unlike the real metal; the moments lower it by about 40 meV per atom), fcc Pt, fcc Al and diamond Ge.", "The relaxed crystal is itself among the listed phases, one from OQMD.", "No lower state came from starting with parallel or opposed spins."]}, "run_times": {"relaxation_and_ground_state": ["The learned potential PET-MAD, first guess at the structure, which DFT may not use (9 atoms): 14 s on 4 vCPUs (AMD EPYC).", "r²SCAN single point, 11 runs: from 11 s (9 atoms, 324 k-points, light settings) to 36 s (18 atoms, 135 k-points, spin-polarised, light settings) on 4 vCPUs (AMD EPYC), summing to 3.9 min.", "r²SCAN single point, 3 runs (18 atoms, spin-polarised, light settings): from 24 s (180 k-points) to 27 s (162 k-points) on 16 vCPUs (AMD EPYC), summing to 75 s.", "r²SCAN relaxation (9 atoms, 324 k-points, 4 steps): 17 s on 4 vCPUs (AMD EPYC).", "r²SCAN single point with band energies (9 atoms, 360 k-points, bands at 134 k-points): 31 s on 4 vCPUs (AMD EPYC).", "r²SCAN single point with density of states (9 atoms, 175 k-points, 1,400-point k-mesh for the density of states): 21 s on 4 vCPUs (AMD EPYC).", "r²SCAN+SOC single point with density of states (9 atoms, 175 k-points, 1,400-point k-mesh for the density of states): 25 s on 16 vCPUs (AMD EPYC).", "Together these used 48 vCPU-minutes."]}}